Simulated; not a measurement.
{"material": "amorphous Al₀.₆Si₀.₄O₁.₇ on InAlAs₂", "family": "amorphous insulators on silicon, germanium and other cubic channels", "design": {"channel": "InAlAs2", "host": "Al", "guest": "Si", "share": 0.4, "nitrogen": 0}, "what": "one periodic stack of amorphous Al₀.₆Si₀.₄O₁.₇ and InAlAs₂(001), with two interfaces", "formula": "Al60In24As40O114Si24", "method": "A stack is periodic, with two abrupt interfaces on InAlAs₂(001), and has no native oxide, interlayer, hydrogen or fixed charge. Both of the channel's faces end in Al and In. The insulator has just enough extra anions to take the electrons of the faces' cut bonds. The channel is an unstrained, ordered cell of eight atoms, and not a random alloy. The insulator was melted and quenched between the faces by the learned potential PET-MAD, with every mass set to 25 u, under restraints that keep the channel whole, its back bonds free of anions, the anions apart and the film unpolarised. Then r²SCAN relaxed it for up to about eight steps at one k-point, with the channel's inner planes held, and lined up the two sides by the potentials at their atoms. The insulator's edges are medians over 6 cells of the glass alone, which PET-MAD quenched and r²SCAN relaxed. They are from PBE0 with 1/ε∞ of exact exchange, in one snapshot of PET-MAD's zero-point and 300 K vibrations. The channel's edges are HSE06's at r²SCAN's lattice, with the valence edge raised as spin–orbit coupling raises r²SCAN's. The code is our DFT code, but for the channel's lattice and spin–orbit shift and the glass's ε∞, which are VASP's.", "check_against_measurements": {"summary": "This method failed its check, against internal photoemission from one group on 12 channels and photoemission from seven groups on silicon. Between channels, a change in the insulator's conduction edge over the channel's valence edge was 0.68 eV off (root mean square), where 0.5 was allowed and predicting no change gives 0.70. A change of insulator was 0.69 eV off for electrons, against 0.64, and 0.87 for holes, against 0.92. Without silica, both were about twice as far off as predicting no change. Against internal photoemission, the conduction edges of insulators other than silica lay 0.5 eV too low on silicon, on average, and 0.5 eV too high on germanium. Barriers for holes were 0.7 eV too high on average, and Al₂O₃'s and HfO₂'s on silicon 0.9 to 2.3 eV too high. Nine of the alloy channels weren't compared, SiGe among them. The channel's gap, which the barrier for electrons subtracts, is unchecked, as are the density, the permittivity and the bonds.", "properties": {}}, "caveats": ["The potential feels no long-range field, and it sets where the ions near the interface end up, and so the interface's dipole. Melting eight pairs again in r²SCAN moved their mean barriers by up to 0.7 eV, and the standard errors leave that out.", "A stack has a gap if r²SCAN gives it over 0.3 eV at its one k-point. The others are averaged in, and the mean is unsound if they are the majority.", "By our own rule, a cell is partly crystallised if its cations' strongest Bragg peak is over half a perfect crystal's. Glassy ones have 0.15 to 0.4 of it, and some lie between.", "The hybrid's gaps of these glasses can miss those of real films by about 2 eV either way. Silica's is 9.9 eV against a measured 8.9 (Afanas'ev and Stesmans, 2000)."], "against_photoemission": "This very pair wasn't compared. In the check's Al₂O₃ on InAlAs₂, the insulator's conduction edge over the channel's valence edge is 0.50 eV below one group's measured value, and the barrier for holes is 1.56 eV above what follows from that group's gap of the insulator. This design may miss by another amount.", "this_stack": {"electron_barrier_ev": 2.496, "hole_barrier_ev": 4.283, "r2scan_gap_at_one_k_point_ev": 1.733}, "mean_of_all_stacks": {"electron_barrier_ev": 2.585, "hole_barrier_ev": 4.193, "percent_with_a_gap": 100.0}, "partly_crystallised": false, "strongest_bragg_peak_of_the_cations": 0.192, "mean_atom_of_the_channel_faces": {"bonds_to_insulator_anions": 2.188, "bonds_to_insulator_cations": 0.438, "bonds_along_the_face": 0.0, "share_with_under_four_bonds": 0.125}, "largest_force_left_ev_angstrom": 0.06, "quench_ps": 13.8, "structure_from_learned_potential": {"lattice_angstrom": [[11.771, 0.0, 0.0], [0.0, 11.771, 0.0], [0.0, 0.0, 32.504]], "sites_fractional": [["Al", 0.0219, 0.0266, 0.4559], ["In", 0.2586, 0.2856, 0.4357], ["Al", 0.9339, 0.5071, 0.469], ["In", 0.2767, 0.7928, 0.4546], ["Al", 0.5059, 0.9807, 0.4422], ["In", 0.7731, 0.2549, 0.4618], ["Al", 0.4831, 0.5121, 0.4554], ["In", 0.7112, 0.7256, 0.437], ["As", 0.0897, 0.3973, 0.4088], ["As", 0.3876, 0.1256, 0.4059], ["As", 0.1105, 0.8785, 0.4112], ["As", 0.3768, 0.6371, 0.4071], ["As", 0.6149, 0.3711, 0.4157], ["As", 0.8946, 0.1347, 0.4093], ["As", 0.612, 0.8732, 0.3931], ["As", 0.8794, 0.6157, 0.406], ["Al", 0.0032, 0.2584, 0.3623], ["In", 0.2481, 0.9994, 0.3624], ["Al", 0.0004, 0.7475, 0.3636], ["In", 0.2445, 0.5036, 0.3637], ["Al", 0.5061, 0.2515, 0.3637], ["In", 0.7607, 0.0105, 0.3616], ["Al", 0.4904, 0.7434, 0.3582], ["In", 0.7417, 0.4876, 0.3629], ["As", 0.1142, 0.125, 0.3169], ["As", 0.3858, 0.375, 0.3169], ["As", 0.1142, 0.625, 0.3169], ["As", 0.3858, 0.875, 0.3169], ["As", 0.6142, 0.125, 0.3169], ["As", 0.8858, 0.375, 0.3169], ["As", 0.6142, 0.625, 0.3169], ["As", 0.8858, 0.875, 0.3169], ["Al", 0.0, 0.0, 0.2716], ["In", 0.25, 0.25, 0.2716], ["Al", 0.0, 0.5, 0.2716], ["In", 0.25, 0.75, 0.2716], ["Al", 0.5, 0.0, 0.2716], ["In", 0.75, 0.25, 0.2716], ["Al", 0.5, 0.5, 0.2716], ["In", 0.75, 0.75, 0.2716], ["As", 0.1142, 0.375, 0.2263], ["As", 0.3858, 0.125, 0.2263], ["As", 0.1142, 0.875, 0.2263], ["As", 0.3858, 0.625, 0.2263], ["As", 0.6142, 0.375, 0.2263], ["As", 0.8858, 0.125, 0.2263], ["As", 0.6142, 0.875, 0.2263], ["As", 0.8858, 0.625, 0.2263], ["Al", 0.0, 0.25, 0.1811], ["In", 0.25, 0.0, 0.1811], ["Al", 0.0, 0.75, 0.1811], ["In", 0.25, 0.5, 0.1811], ["Al", 0.5, 0.25, 0.1811], ["In", 0.75, 0.0, 0.1811], ["Al", 0.5, 0.75, 0.1811], ["In", 0.75, 0.5, 0.1811], ["As", 0.1142, 0.125, 0.1358], ["As", 0.3858, 0.375, 0.1358], ["As", 0.1142, 0.625, 0.1358], ["As", 0.3858, 0.875, 0.1358], ["As", 0.6142, 0.125, 0.1358], ["As", 0.8858, 0.375, 0.1358], ["As", 0.6142, 0.625, 0.1358], ["As", 0.8858, 0.875, 0.1358], ["Al", 0.0031, 0.9999, 0.0885], ["In", 0.2582, 0.2426, 0.0898], ["Al", 0.9956, 0.5018, 0.0923], ["In", 0.2537, 0.7532, 0.0893], ["Al", 0.5032, 0.9954, 0.0915], ["In", 0.7494, 0.2561, 0.0894], ["Al", 0.4974, 0.5052, 0.0891], ["In", 0.7513, 0.7514, 0.0904], ["As", 0.1082, 0.3717, 0.0505], ["As", 0.4065, 0.1237, 0.0435], ["As", 0.1143, 0.8674, 0.0416], ["As", 0.4005, 0.6417, 0.0417], ["As", 0.6123, 0.3826, 0.0423], ["As", 0.896, 0.1389, 0.0443], ["As", 0.6045, 0.8642, 0.0466], ["As", 0.8902, 0.628, 0.0458], ["Al", 0.981, 0.2913, 0.9965], ["In", 0.2469, 0.0106, 0.0056], ["Al", 0.0048, 0.7251, 0.9894], ["In", 0.2327, 0.5213, 0.0162], ["Al", 0.5356, 0.2364, 0.9935], ["In", 0.73, 0.019, 0.0155], ["Al", 0.5243, 0.7474, 0.9763], ["In", 0.7342, 0.5316, 0.0009], ["O", 0.3087, 0.4849, 0.9574], ["O", 0.3632, 0.7076, 0.7355], ["Al", 0.0556, 0.0671, 0.5845], ["Al", 0.3496, 0.5892, 0.9186], ["O", 0.1885, 0.3956, 0.6944], ["Si", 0.9677, 0.65, 0.6157], ["O", 0.0063, 0.6009, 0.6585], ["Si", 0.8702, 0.4411, 0.9269], ["O", 0.3231, 0.8201, 0.867], ["O", 0.4558, 0.1426, 0.6004], ["O", 0.5008, 0.9684, 0.6431], ["O", 0.9178, 0.614, 0.5031], ["Si", 0.8217, 0.9053, 0.5135], ["Al", 0.0842, 0.587, 0.9271], ["O", 0.9212, 0.8092, 0.7073], ["O", 0.702, 0.2295, 0.8235], ["O", 0.1108, 0.1602, 0.5516], ["O", 0.9704, 0.0347, 0.8292], ["Al", 0.5576, 0.8572, 0.6706], ["Al", 0.4489, 0.4895, 0.8453], ["O", 0.1029, 0.6003, 0.9813], ["Si", 0.045, 0.0271, 0.789], ["Si", 0.1703, 0.064, 0.6691], ["Si", 0.3988, 0.0188, 0.6179], ["O", 0.6026, 0.0488, 0.9024], ["O", 0.0978, 0.9168, 0.5844], ["O", 0.9129, 0.7837, 0.6308], ["Si", 0.5425, 0.9323, 0.9132], ["O", 0.5813, 0.0608, 0.7869], ["O", 0.452, 0.529, 0.5101], ["O", 0.5687, 0.182, 0.5263], ["Si", 0.433, 0.4019, 0.5968], ["O", 0.3668, 0.0668, 0.744], ["Al", 0.4266, 0.6852, 0.5976], ["O", 0.5621, 0.6508, 0.7135], ["Al", 0.7976, 0.2665, 0.8598], ["O", 0.2017, 0.8616, 0.9334], ["Al", 0.0826, 0.2967, 0.7047], ["O", 0.6835, 0.1448, 0.6036], ["O", 0.8772, 0.1441, 0.6737], ["Al", 0.7241, 0.5371, 0.5918], ["O", 0.1386, 0.413, 0.8268], ["O", 0.3901, 0.3455, 0.5516], ["Si", 0.361, 0.3717, 0.9325], ["O", 0.3894, 0.6334, 0.8506], ["O", 0.2839, 0.0551, 0.6419], ["O", 0.4253, 0.8874, 0.4723], ["O", 0.6625, 0.4267, 0.7001], ["O", 0.1846, 0.6922, 0.8022], ["O", 0.6235, 0.6436, 0.9616], ["Si", 0.1681, 0.1963, 0.9306], ["O", 0.3598, 0.3948, 0.8235], ["Al", 0.0716, 0.8434, 0.9079], ["O", 0.4533, 0.303, 0.9574], ["Al", 0.3202, 0.4362, 0.5123], ["O", 0.8813, 0.3803, 0.9722], ["O", 0.243, 0.1121, 0.9576], ["O", 0.1591, 0.097, 0.7886], ["O", 0.0654, 0.6787, 0.5809], ["O", 0.9195, 0.4986, 0.8279], ["O", 0.2717, 0.7069, 0.5902], ["O", 0.5781, 0.8722, 0.9563], ["Al", 0.9752, 0.6487, 0.7088], ["O", 0.9484, 0.2675, 0.8506], ["O", 0.7888, 0.9996, 0.9552], ["O", 0.2561, 0.3029, 0.762], ["O", 0.9235, 0.9653, 0.4899], ["Si", 0.5754, 0.3242, 0.7099], ["Al", 0.9515, 0.8767, 0.5907], ["O", 0.9485, 0.5562, 0.7483], ["Si", 0.8618, 0.8889, 0.9414], ["O", 0.6534, 0.1624, 0.9752], ["O", 0.7075, 0.846, 0.6633], ["O", 0.8901, 0.3821, 0.4934], ["O", 0.2143, 0.3077, 0.5011], ["Al", 0.8001, 0.1204, 0.5721], ["Al", 0.0088, 0.4022, 0.85], ["O", 0.7371, 0.0027, 0.5355], ["O", 0.5541, 0.3367, 0.6018], ["O", 0.9112, 0.0181, 0.5856], ["Al", 0.6705, 0.5675, 0.6865], ["O", 0.5791, 0.4916, 0.823], ["O", 0.7573, 0.6041, 0.7893], ["O", 0.5223, 0.9714, 0.5397], ["O", 0.6839, 0.6213, 0.547], ["Al", 0.2454, 0.6963, 0.8529], ["Al", 0.2545, 0.1512, 0.7533], ["O", 0.0725, 0.2574, 0.9585], ["O", 0.5667, 0.7052, 0.8031], ["O", 0.7703, 0.4102, 0.5741], ["O", 0.3257, 0.5446, 0.6816], ["Si", 0.1851, 0.5992, 0.5748], ["O", 0.0152, 0.3209, 0.6571], ["Si", 0.8198, 0.7804, 0.674], ["Al", 0.2287, 0.6567, 0.7502], ["Al", 0.5023, 0.7568, 0.7555], ["Si", 0.6678, 0.1657, 0.7808], ["O", 0.5472, 0.839, 0.8772], ["O", 0.2579, 0.2984, 0.9143], ["O", 0.5309, 0.8782, 0.7235], ["O", 0.1355, 0.107, 0.475], ["O", 0.964, 0.9422, 0.9123], ["O", 0.8034, 0.6503, 0.6892], ["O", 0.4486, 0.3734, 0.7148], ["Al", 0.4335, 0.1984, 0.5473], ["O", 0.2652, 0.832, 0.5198], ["O", 0.8247, 0.149, 0.8948], ["O", 0.2225, 0.5444, 0.5319], ["Al", 0.426, 0.6488, 0.6898], ["O", 0.405, 0.9552, 0.9239], ["Al", 0.8563, 0.3312, 0.5454], ["Si", 0.9515, 0.2122, 0.6412], ["O", 0.9836, 0.0198, 0.743], ["O", 0.3429, 0.3585, 0.6296], ["O", 0.8611, 0.6121, 0.588], ["Al", 0.2437, 0.4524, 0.6489], ["Si", 0.068, 0.7711, 0.8109], ["O", 0.6497, 0.5783, 0.6338], ["O", 0.1084, 0.7207, 0.7254], ["O", 0.5749, 0.2281, 0.6713], ["O", 0.786, 0.8, 0.9171], ["Al", 0.896, 0.1462, 0.7285], ["O", 0.3481, 0.9275, 0.5833], ["O", 0.6208, 0.0411, 0.4683], ["Si", 0.8931, 0.5853, 0.7921], ["Si", 0.609, 0.0534, 0.5175], ["O", 0.4603, 0.7412, 0.6474], ["Al", 0.3152, 0.4191, 0.7227], ["O", 0.3634, 0.4139, 0.4592], ["Al", 0.4158, 0.8757, 0.5285], ["Si", 0.6534, 0.6053, 0.8221], ["O", 0.071, 0.1147, 0.6355], ["O", 0.4773, 0.7423, 0.5495], ["O", 0.8154, 0.5634, 0.94], ["O", 0.2583, 0.5099, 0.7634], ["O", 0.1043, 0.1366, 0.893], ["O", 0.7531, 0.7984, 0.4945], ["Al", 0.8219, 0.679, 0.5346], ["O", 0.3214, 0.1252, 0.5249], ["O", 0.7894, 0.3796, 0.8949], ["O", 0.9493, 0.7121, 0.8041], ["Al", 0.5529, 0.6344, 0.5209], ["O", 0.8073, 0.2026, 0.5251], ["O", 0.4359, 0.8601, 0.7923], ["O", 0.0013, 0.4688, 0.906], ["Al", 0.9687, 0.1227, 0.873], ["O", 0.6867, 0.6352, 0.8684], ["O", 0.9872, 0.2569, 0.7409], ["O", 0.9082, 0.8395, 0.9849], ["O", 0.1686, 0.5064, 0.6091], ["O", 0.9069, 0.2273, 0.5934], ["Al", 0.2253, 0.8453, 0.5712], ["O", 0.7793, 0.1221, 0.7571], ["O", 0.5915, 0.6269, 0.4677], ["O", 0.104, 0.7923, 0.8582], ["Al", 0.4667, 0.7847, 0.8381], ["Al", 0.4761, 0.9857, 0.7627], ["O", 0.016, 0.7194, 0.9309], ["O", 0.875, 0.8207, 0.5503], ["Si", 0.246, 0.4005, 0.7983], ["Si", 0.3276, 0.8468, 0.9163], ["O", 0.2099, 0.6108, 0.897], ["O", 0.1318, 0.9424, 0.6856], ["O", 0.3916, 0.7272, 0.939], ["Al", 0.7213, 0.6699, 0.9179], ["O", 0.4382, 0.5382, 0.5941], ["Si", 0.1959, 0.1744, 0.5137], ["O", 0.424, 0.4633, 0.8994], ["O", 0.1767, 0.1646, 0.7032], ["Al", 0.0491, 0.8794, 0.7239], ["Al", 0.7155, 0.1051, 0.9283], ["O", 0.6071, 0.2599, 0.7513], ["Si", 0.5789, 0.2123, 0.6226], ["O", 0.0817, 0.8837, 0.7818]]}, "structure_after_r2scan": {"lattice_angstrom": [[11.771, 0.0, 0.0], [0.0, 11.771, 0.0], [0.0, 0.0, 32.504]], "sites_fractional": [["Al", 0.0191, 0.0207, 0.4561], ["In", 0.256, 0.2808, 0.4368], ["Al", 0.9356, 0.4988, 0.4688], ["In", 0.2736, 0.788, 0.4549], ["Al", 0.5031, 0.9761, 0.4429], ["In", 0.7696, 0.2473, 0.4616], ["Al", 0.4806, 0.5069, 0.4562], ["In", 0.7068, 0.7212, 0.437], ["As", 0.0877, 0.394, 0.4102], ["As", 0.3862, 0.1237, 0.4071], ["As", 0.1088, 0.8745, 0.4113], ["As", 0.3752, 0.6343, 0.4078], ["As", 0.614, 0.3662, 0.4164], ["As", 0.8932, 0.1307, 0.4097], ["As", 0.6103, 0.871, 0.3936], ["As", 0.8779, 0.6144, 0.4072], ["Al", 0.0011, 0.2562, 0.3626], ["In", 0.2465, 0.9975, 0.3628], ["Al", 0.9979, 0.7457, 0.3634], ["In", 0.2423, 0.5017, 0.3641], ["Al", 0.5044, 0.2494, 0.3638], ["In", 0.7589, 0.0083, 0.3616], ["Al", 0.4887, 0.7416, 0.3583], ["In", 0.7409, 0.4864, 0.3633], ["As", 0.1142, 0.125, 0.3169], ["As", 0.3858, 0.375, 0.3169], ["As", 0.1142, 0.625, 0.3169], ["As", 0.3858, 0.875, 0.3169], ["As", 0.6142, 0.125, 0.3169], ["As", 0.8858, 0.375, 0.3169], ["As", 0.6142, 0.625, 0.3169], ["As", 0.8858, 0.875, 0.3169], ["Al", 0.0, 0.0, 0.2716], ["In", 0.25, 0.25, 0.2716], ["Al", 0.0, 0.5, 0.2716], ["In", 0.25, 0.75, 0.2716], ["Al", 0.5, 0.0, 0.2716], ["In", 0.75, 0.25, 0.2716], ["Al", 0.5, 0.5, 0.2716], ["In", 0.75, 0.75, 0.2716], ["As", 0.1142, 0.375, 0.2263], ["As", 0.3858, 0.125, 0.2263], ["As", 0.1142, 0.875, 0.2263], ["As", 0.3858, 0.625, 0.2263], ["As", 0.6142, 0.375, 0.2263], ["As", 0.8858, 0.125, 0.2263], ["As", 0.6142, 0.875, 0.2263], ["As", 0.8858, 0.625, 0.2263], ["Al", 0.0, 0.25, 0.1811], ["In", 0.25, 0.0, 0.1811], ["Al", 0.0, 0.75, 0.1811], ["In", 0.25, 0.5, 0.1811], ["Al", 0.5, 0.25, 0.1811], ["In", 0.75, 0.0, 0.1811], ["Al", 0.5, 0.75, 0.1811], ["In", 0.75, 0.5, 0.1811], ["As", 0.1142, 0.125, 0.1358], ["As", 0.3858, 0.375, 0.1358], ["As", 0.1142, 0.625, 0.1358], ["As", 0.3858, 0.875, 0.1358], ["As", 0.6142, 0.125, 0.1358], ["As", 0.8858, 0.375, 0.1358], ["As", 0.6142, 0.625, 0.1358], ["As", 0.8858, 0.875, 0.1358], ["Al", 0.0048, 0.9969, 0.0884], ["In", 0.2593, 0.2405, 0.0898], ["Al", 0.9984, 0.4983, 0.0915], ["In", 0.2537, 0.7522, 0.0894], ["Al", 0.5064, 0.992, 0.092], ["In", 0.7515, 0.2536, 0.0896], ["Al", 0.4988, 0.5031, 0.0889], ["In", 0.753, 0.7497, 0.0904], ["As", 0.109, 0.3654, 0.0491], ["As", 0.4074, 0.1195, 0.0444], ["As", 0.1121, 0.8604, 0.0411], ["As", 0.4002, 0.639, 0.0408], ["As", 0.6112, 0.3767, 0.0428], ["As", 0.8984, 0.1365, 0.044], ["As", 0.6038, 0.859, 0.0467], ["As", 0.8894, 0.6235, 0.0455], ["Al", 0.9798, 0.287, 0.9955], ["In", 0.2539, 0.9988, 0.0065], ["Al", 0.0026, 0.7166, 0.9886], ["In", 0.2324, 0.5164, 0.0147], ["Al", 0.5338, 0.2298, 0.995], ["In", 0.7316, 0.0148, 0.0175], ["Al", 0.515, 0.7331, 0.9774], ["In", 0.7338, 0.5232, 0.0015], ["O", 0.3049, 0.4747, 0.9558], ["O", 0.358, 0.6952, 0.7361], ["Al", 0.0512, 0.0594, 0.5848], ["Al", 0.3461, 0.5757, 0.9151], ["O", 0.1856, 0.3813, 0.6944], ["Si", 0.9643, 0.64, 0.6163], ["O", 0.0015, 0.5903, 0.6591], ["Si", 0.864, 0.4315, 0.9271], ["O", 0.3182, 0.8072, 0.8669], ["O", 0.4527, 0.133, 0.6015], ["O", 0.4954, 0.9596, 0.6452], ["O", 0.919, 0.6041, 0.5039], ["Si", 0.8207, 0.8965, 0.514], ["Al", 0.0773, 0.5766, 0.9267], ["O", 0.9161, 0.7979, 0.7077], ["O", 0.6982, 0.2168, 0.8247], ["O", 0.1117, 0.1527, 0.5532], ["O", 0.9653, 0.0203, 0.8301], ["Al", 0.5526, 0.8466, 0.6715], ["Al", 0.4458, 0.4731, 0.8455], ["O", 0.0984, 0.592, 0.9805], ["Si", 0.0392, 0.0136, 0.7898], ["Si", 0.1651, 0.0525, 0.6698], ["Si", 0.3949, 0.01, 0.6191], ["O", 0.5906, 0.041, 0.906], ["O", 0.096, 0.909, 0.585], ["O", 0.9082, 0.7738, 0.6312], ["Si", 0.5314, 0.9231, 0.9153], ["O", 0.5767, 0.0494, 0.7874], ["O", 0.4522, 0.5202, 0.5113], ["O", 0.5665, 0.1719, 0.5279], ["Si", 0.4301, 0.3921, 0.5976], ["O", 0.3622, 0.0552, 0.7446], ["Al", 0.4237, 0.6755, 0.5981], ["O", 0.5574, 0.6385, 0.714], ["Al", 0.7949, 0.251, 0.8613], ["O", 0.1927, 0.8496, 0.9329], ["Al", 0.0784, 0.2849, 0.7057], ["O", 0.6809, 0.135, 0.6047], ["O", 0.8724, 0.1326, 0.6747], ["Al", 0.7227, 0.5275, 0.5918], ["O", 0.131, 0.4014, 0.8269], ["O", 0.3897, 0.3369, 0.5522], ["Si", 0.3571, 0.3588, 0.9328], ["O", 0.384, 0.6169, 0.8543], ["O", 0.2796, 0.0465, 0.6429], ["O", 0.4228, 0.8819, 0.4729], ["O", 0.6583, 0.4151, 0.7008], ["O", 0.1818, 0.6803, 0.8022], ["O", 0.6165, 0.6328, 0.9618], ["Si", 0.1605, 0.1883, 0.9309], ["O", 0.353, 0.3833, 0.8232], ["Al", 0.0633, 0.8332, 0.9072], ["O", 0.4478, 0.292, 0.959], ["Al", 0.3195, 0.4289, 0.5131], ["O", 0.8756, 0.3763, 0.9734], ["O", 0.226, 0.1129, 0.9637], ["O", 0.1547, 0.0813, 0.7894], ["O", 0.063, 0.671, 0.582], ["O", 0.9089, 0.4774, 0.827], ["O", 0.2694, 0.6986, 0.5912], ["O", 0.5641, 0.8603, 0.958], ["Al", 0.9681, 0.6364, 0.7093], ["O", 0.9455, 0.2505, 0.8529], ["O", 0.7806, 0.9876, 0.9564], ["O", 0.2489, 0.2898, 0.7626], ["O", 0.9219, 0.9575, 0.4904], ["Si", 0.5714, 0.3128, 0.7109], ["Al", 0.9508, 0.8665, 0.591], ["O", 0.9406, 0.5433, 0.7485], ["Si", 0.8547, 0.8792, 0.9414], ["O", 0.6525, 0.1564, 0.9769], ["O", 0.7023, 0.8354, 0.6642], ["O", 0.8856, 0.3743, 0.493], ["O", 0.2139, 0.3003, 0.5022], ["Al", 0.7976, 0.1112, 0.5728], ["Al", 0.0017, 0.3867, 0.8507], ["O", 0.7357, 0.9933, 0.5363], ["O", 0.5511, 0.3271, 0.6035], ["O", 0.9083, 0.0074, 0.586], ["Al", 0.6663, 0.5558, 0.6868], ["O", 0.5745, 0.478, 0.8222], ["O", 0.7516, 0.5961, 0.7907], ["O", 0.5221, 0.9602, 0.5408], ["O", 0.6832, 0.6124, 0.5471], ["Al", 0.2393, 0.684, 0.8533], ["Al", 0.2486, 0.1379, 0.7541], ["O", 0.062, 0.2604, 0.9539], ["O", 0.557, 0.6922, 0.8041], ["O", 0.7678, 0.3998, 0.5744], ["O", 0.3207, 0.5329, 0.6825], ["Si", 0.1827, 0.5913, 0.5758], ["O", 0.0098, 0.3098, 0.6585], ["Si", 0.815, 0.7696, 0.6743], ["Al", 0.2232, 0.6437, 0.7501], ["Al", 0.4959, 0.7453, 0.7564], ["Si", 0.6634, 0.1545, 0.7819], ["O", 0.5402, 0.8333, 0.8782], ["O", 0.2557, 0.2839, 0.9138], ["O", 0.5261, 0.8664, 0.7244], ["O", 0.132, 0.1007, 0.4761], ["O", 0.9551, 0.9334, 0.9109], ["O", 0.7988, 0.6394, 0.6897], ["O", 0.4443, 0.3615, 0.7158], ["Al", 0.431, 0.1893, 0.548], ["O", 0.2639, 0.824, 0.5207], ["O", 0.8177, 0.1328, 0.8957], ["O", 0.2215, 0.5359, 0.5332], ["Al", 0.4215, 0.6371, 0.6903], ["O", 0.3928, 0.9438, 0.9251], ["Al", 0.8524, 0.3229, 0.5445], ["Si", 0.947, 0.2009, 0.6424], ["O", 0.9784, 0.0084, 0.7437], ["O", 0.3386, 0.3476, 0.6298], ["O", 0.8594, 0.6015, 0.5882], ["Al", 0.2396, 0.441, 0.6493], ["Si", 0.0638, 0.7571, 0.8109], ["O", 0.648, 0.5669, 0.6341], ["O", 0.1022, 0.7076, 0.726], ["O", 0.5713, 0.2164, 0.6725], ["O", 0.7775, 0.7898, 0.918], ["Al", 0.8916, 0.1352, 0.7294], ["O", 0.3458, 0.9196, 0.5843], ["O", 0.6191, 0.0333, 0.4695], ["Si", 0.8865, 0.5697, 0.7927], ["Si", 0.6075, 0.0436, 0.5186], ["O", 0.4564, 0.731, 0.6483], ["Al", 0.3105, 0.4061, 0.7231], ["O", 0.3608, 0.4098, 0.4599], ["Al", 0.4143, 0.8668, 0.5289], ["Si", 0.646, 0.5937, 0.8227], ["O", 0.0659, 0.1031, 0.6365], ["O", 0.4752, 0.7329, 0.5504], ["O", 0.8087, 0.554, 0.9391], ["O", 0.2512, 0.497, 0.7635], ["O", 0.1007, 0.1183, 0.8947], ["O", 0.7519, 0.7896, 0.4952], ["Al", 0.8208, 0.6702, 0.5341], ["O", 0.3197, 0.1164, 0.5253], ["O", 0.7842, 0.3643, 0.8962], ["O", 0.9472, 0.693, 0.8062], ["Al", 0.5521, 0.6267, 0.5213], ["O", 0.8046, 0.1931, 0.5255], ["O", 0.4307, 0.85, 0.793], ["O", 0.9933, 0.4598, 0.9052], ["Al", 0.9632, 0.1018, 0.8758], ["O", 0.6743, 0.6243, 0.8693], ["O", 0.9828, 0.2456, 0.7418], ["O", 0.9089, 0.8325, 0.9838], ["O", 0.1647, 0.4979, 0.61], ["O", 0.9048, 0.2158, 0.5944], ["Al", 0.2234, 0.8374, 0.5719], ["O", 0.7749, 0.1116, 0.758], ["O", 0.588, 0.6214, 0.4682], ["O", 0.0997, 0.7814, 0.8579], ["Al", 0.4616, 0.7772, 0.8391], ["Al", 0.4716, 0.9741, 0.7631], ["O", 0.0082, 0.7087, 0.9297], ["O", 0.8747, 0.8109, 0.5505], ["Si", 0.2384, 0.3883, 0.7986], ["Si", 0.3193, 0.8326, 0.9166], ["O", 0.2019, 0.5977, 0.8962], ["O", 0.1277, 0.9303, 0.6863], ["O", 0.3822, 0.7138, 0.9385], ["Al", 0.7129, 0.6596, 0.9185], ["O", 0.4343, 0.5285, 0.5959], ["Si", 0.1942, 0.1668, 0.5144], ["O", 0.423, 0.4453, 0.8991], ["O", 0.1707, 0.1518, 0.7044], ["Al", 0.0436, 0.8674, 0.7243], ["Al", 0.7079, 0.0946, 0.93], ["O", 0.6029, 0.2495, 0.7526], ["Si", 0.5759, 0.2021, 0.6236], ["O", 0.074, 0.8697, 0.7818]]}, "definitions": "The barrier for holes is the channel's valence edge less the insulator's, and that for electrons is the insulator's conduction edge less the channel's. By our own rule, the glass's valence edge passes over one filled level for every 20 anions, which in oxides usually puts it 0.2 to 0.7 eV under the highest, and with nitrogen can put it further. Its conduction edge passes over up to as many empty levels that are spread over fewer than ten atoms.", "run_times": ["r²SCAN and HSE06 on the channel's crystal in our DFT code (8 atoms): 322 s on 16 vCPUs (Intel Xeon).", "melt, quench and vibrations of the glass with PET-MAD, 6 runs (116 atoms): 2,317 to 2,415 s each on 4 vCPUs (AMD EPYC).", "r²SCAN relaxation of the glass in our DFT code, 6 runs (116 atoms): 118 to 211 s each on 16 vCPUs (AMD EPYC, Intel Xeon).", "levels of the glass in our DFT code, once with HSE06 and twice with dielectric-dependent PBE0, 6 runs (116 atoms): 167 to 314 s each on 16 vCPUs (AMD EPYC, Intel Xeon).", "melt and quench of the insulator on the channel with PET-MAD, 10 runs (262 atoms): 750 to 1,568 s each on 16 vCPUs (AMD EPYC, Intel Xeon).", "r²SCAN relaxation of the stack in our DFT code, 10 runs (262 atoms): 195 to 377 s each on 16 vCPUs (AMD EPYC, Intel Xeon)."]}